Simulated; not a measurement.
{"formula": "MnFe3B4", "space_group": "Pmm2", "property": "plasma frequency and Fermi velocity", "method": {"name": "r²SCAN", "program": "The DFT code and BoltzTraP2 26.3.1", "known_error": "In our tests on 28 metals, its plasma frequencies missed the measured ones by 13% in the median and were mostly too high, most of all in the magnets Fe and FeSn, at 1.7 and 2.6 times the measured."}, "notes": ["BoltzTraP2 interpolated the bands from 504 irreducible k-points. The sums over the Fermi surface are at 300 K, without spin–orbit coupling. The plasma frequency is Drude's, unscreened. All electrons are taken to have one mean free path λ, which isn't calculated. Correlations that make electrons heavier are left out.", "These are the figures of the magnetic order that is given, and can change much with that order.", "The remaining notes are on the crystal's structure and ground state.", "r²SCAN puts the magnetic metals Cr, Fe and Co too low in energy beside many of their compounds, so one that has been made can seem unstable, most of all where that element is among its competing phases.", "r²SCAN can give a metal moments that are too large, or that the real one lacks, and can choose the wrong order."], "structure": {"cell": {"a": 2.926, "b": 2.935, "c": 7.627}, "sites": [["Mn", "1a", 0, 0, 0], ["Fe", "1b", 0, 0.5, 0.4998], ["Fe", "1c", 0.5, 0, 0.2937], ["Fe", "1d", 0.5, 0.5, 0.7914], ["B", "1a", 0, 0, 0.7121], ["B", "1b", 0, 0.5, 0.2133], ["B", "1c", 0.5, 0, 0.5802], ["B", "1d", 0.5, 0.5, 0.0807]], "relaxed_in": "r²SCAN", "starting_structure": "a guess, made by putting other elements into another crystal's structure, and relaxing or resizing it with learned potentials"}, "values": {"plasma_frequency_eV": 4.58, "rms_fermi_velocity_1e5_m_per_s": 3.95, "resistivity_times_mean_free_path_1e-16_ohm_m2": 10.5, "lowest_plasma_frequency_eV": 3.91, "highest_plasma_frequency_eV": 5.2, "resistivity_times_mean_free_path_along_best_axis_1e-16_ohm_m2": 7.87, "resistivity_times_mean_free_path_along_worst_axis_1e-16_ohm_m2": 15.7, "spin_polarisation_of_current_percent": 31}, "ground_state": {"method": "r²SCAN", "program": "dft", "energy_above_hull_meV_per_atom": 2, "magnetic_order": "ferromagnetic"}, "notes_on_the_results": {"notes": ["The plasma frequency is 5.20 eV along a, 4.55 along b and 3.91 along c, with a root mean square of 4.58.", "The resistivity times λ is 7.87 × 10⁻¹⁶ Ω m² along a, 10.7 along b and 15.7 along c, with a harmonic mean of 10.5.", "The mean plasma frequency is 3.70 eV for the majority spin and 2.70 eV for the minority spin, which add in squares. In these sums the two spins have 0.13 and 0.29 states per eV and atom, with root-mean-square velocities of 5.66 and 2.81 × 10⁵ m/s. With one relaxation time, the current's spin polarisation is 31%, in favour of the majority spin."]}, "run_times": {"this_property": ["r²SCAN single point with band energies, 3 runs (8 atoms, 1,300 k-points, spin-polarised): from 17 s (bands at 203 k-points) to 25 s (bands at 504 k-points) on 16 vCPUs (AMD EPYC), summing to 59 s.", "BoltzTraP2, band interpolation and Boltzmann transport, 2 runs (8 atoms, 9 bands): 9 s (203 irreducible k-points) and 9 s (504 irreducible k-points) on 4 vCPUs (Intel Xeon).", "Together these used 17 vCPU-minutes."]}}